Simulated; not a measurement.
{"formula": "Ba2Au4AlGe3", "space_group": "P-4m2", "property": "relaxed structure and formation energy", "method": {"name": "r²SCAN", "program": "our DFT code", "known_error": "On alloys and other crystals with few anions or none in our tests, it missed measured formation enthalpies by 0.05 eV per atom and volumes by 1.5% on average. Its competing phases and elements may have used any of our builds. Put on one zero, their energies agreed within 0.13 meV per atom in nine of ten, but about one magnetic run in fifty ended in another state."}, "notes": ["A learned potential took the relaxation's first steps, and DFT finished it. No distortion of lower symmetry was looked for, except any that an order of spins or orbitals brings, so the crystal may be unstable against one.", "The values with spin–orbit coupling rest on a further run, with no atom moved. All the others leave it out. In our tests on six compounds, our DFT code and VASP differed by 0.01 eV per atom on average in the coupling's effect on the formation energy.", "The hull is built from a list of measured and predicted phases of these elements, in the same method. Most of those were relaxed by a learned potential and then loosely by DFT, which in a few left the potential's cell as it was.", "In our tests the cohesive energies of 22 transition metals missed by 0.4 eV per atom on average, and a compound carries its elements' errors in proportion.", "The states at the Fermi level are averaged over about 0.1 eV.", "A label such as Au1 counts that element's sites, in the structure's order.", "The formation energy is relative to bcc Ba, fcc Au, fcc Al and diamond Ge.", "Our list of phases has no other structure of this formula, so none was compared."], "values": {"formation_energy_eV_per_atom": -0.562, "energy_above_hull_meV_per_atom": 44, "cohesive_energy_eV_per_atom": 3.86, "band_gap_eV": 0.0, "states_at_fermi_level_per_eV_per_atom": 0.41, "unenhanced_sommerfeld_coefficient_mJ_per_K2_per_mol_of_atoms": 0.96, "density_g_per_cm3": 9.59, "volume_Å3_per_atom": 22.63, "magnetic_order": "none", "formation_energy_with_spin_orbit_eV_per_atom": -0.579, "band_gap_with_spin_orbit_eV": 0.0, "states_at_fermi_level_with_spin_orbit_per_eV_per_atom": 0.41, "dimensions_of_bonding": 3, "is_polar": false, "nearest_neighbours_Å": {"Au–Al": 2.64, "Au–Ge": 2.64, "Ba–Ge": 3.47}, "neighbours": {"Ba": "6 Ge (4 at 3.47 and 2 at 3.58 Å), 8 Au (4 at 3.50 and 4 at 3.54 Å) and 2 Al at 3.58 Å [1 more Ge at 4.04 Å]", "Au1 and Au2": "4 Ge at 2.68 Å, 4 Au at 3.24 Å and 4 Ba at 3.50 Å", "Au3": "2 Al at 2.64 Å, 3 Ge (2 at 2.64 and 1 at 2.69 Å) and 4 Ba at 3.54 Å", "Al": "4 Au at 2.64 Å, 4 Ge at 3.24 Å and 4 Ba at 3.58 Å", "Ge1": "4 Au at 2.64 Å, 4 Al at 3.24 Å and 4 Ba at 3.58 Å", "Ge2": "5 Au (4 at 2.68 and 1 at 2.69 Å) and 4 Ba at 3.47 Å [1 more Ba at 4.04 Å]"}, "lowest_mixture_of_other_formulas": [{"formula": "BaAu5Al2", "space_group": "Pnma", "share_of_atoms": 0.4, "formation_energy_eV_per_atom": -0.625, "structure_is_by_analogy": true}, {"formula": "Ba2AuGe3", "space_group": "Fmmm", "share_of_atoms": 0.291, "formation_energy_eV_per_atom": -0.731, "structure_is_from": "OQMD"}, {"formula": "Ba4Au3Ge20", "space_group": "Pm-3n", "share_of_atoms": 0.171, "formation_energy_eV_per_atom": -0.365, "structure_is_from": "the Materials Project"}, {"formula": "BaAu3Ge", "space_group": "P4/nmm", "share_of_atoms": 0.137, "formation_energy_eV_per_atom": -0.582, "structure_is_by_analogy": true}], "energy_above_that_mixture_meV_per_atom": 44}, "structure": {"cell": {"a": 4.578, "c": 10.799}, "sites": [["Ba", "2g", 0, 0.5, 0.2455], ["Au", "1a", 0, 0, 0], ["Au", "1b", 0.5, 0.5, 0], ["Au", "2g", 0, 0.5, 0.6221], ["Al", "1c", 0.5, 0.5, 0.5], ["Ge", "1d", 0, 0, 0.5], ["Ge", "2g", 0, 0.5, 0.8712]], "relaxed_in": "r²SCAN", "before_relaxation": {"source": "a calculated one from the Alexandria database", "space_group": "P-4m2", "cell": {"a": 4.613, "c": 10.984}, "sites": [["Ba", "2g", 0, 0.5, 0.2452], ["Au", "1a", 0, 0, 0], ["Au", "1b", 0.5, 0.5, 0], ["Au", "2g", 0, 0.5, 0.6228], ["Al", "1c", 0.5, 0.5, 0.5], ["Ge", "1d", 0, 0, 0.5], ["Ge", "2g", 0, 0.5, 0.8711]]}}, "notes_on_the_results": {"notes": ["No lower state came from starting with parallel spins."]}, "run_times": {"relaxation_and_ground_state": ["The learned potential PET-MAD, first guess at the structure, which DFT may not use (10 atoms): 13 s on 4 vCPUs (AMD EPYC).", "Our DFT code, r²SCAN single point, 5 runs (10 atoms): from 16 s (144 k-points, light settings) to 35 s (384 k-points) on 4 vCPUs (AMD EPYC), summing to 2.0 min.", "Our DFT code, r²SCAN relaxation (10 atoms, 192 k-points, 4 steps): 13 s on 16 vCPUs (AMD EPYC).", "Our DFT code, r²SCAN single point with band energies (10 atoms, 196 k-points, bands at 121 k-points): 18 s on 16 vCPUs (AMD EPYC).", "Our DFT code, r²SCAN single point with density of states (10 atoms, 147 k-points, 1,176-point k-mesh for the density of states): 19 s on 16 vCPUs (AMD EPYC).", "Our DFT code, r²SCAN+SOC single point with density of states (10 atoms, 147 k-points, 1,176-point k-mesh for the density of states): 49 s on 16 vCPUs (AMD EPYC).", "Together these used 35 vCPU-minutes."]}}